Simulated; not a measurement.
{"formula": "Y2I3", "space_group": "C2/m", "property": "refractive index and optical absorption", "method": {"name": "r²SCAN+rVV10 by independent particles, moved to HSE06's gap, without excitons, local fields, phonons or spin–orbit coupling", "program": "dft", "known_error": "In our tests on 54 crystals with direct gaps over 1.2 eV, it missed the refractive index measured below the gap by 3% on average, while Abbe numbers were about a quarter too high, and absorption near the edge was often only half the measured."}, "notes": ["Local fields would lower the index and the absorption most for light polarised perpendicular to its chains. If p, d or f levels of I form a band edge, spin–orbit coupling mixes them, which can brighten a weak or forbidden transition, though not one that parity forbids, and can shrink the spread between polarisations.", "Coordinates of k are in the reciprocal axes of the conventional cell."], "caution": "The crystal's structure or ground state is in some doubt; see the notes after the results.", "values": {"refractive_index_at_long_wavelengths": 2.63, "electronic_permittivity": 6.93, "refractive_index_at_589_nm": 3.2, "refractive_index_at_589_nm_by_polarisation": {"nearly perpendicular to the ab plane": 2.26, "at 6° from a": 2.31, "along b": 4.56}, "birefringence_at_long_wavelengths": 0.066, "birefringence_at_589_nm": 2.297, "abbe_number": null, "onset_of_direct_absorption_at_1_per_μm_eV": 1.22, "onset_above_band_gap_eV": 0.27, "onset_of_direct_absorption_at_10_per_μm_eV": 1.66, "direct_absorption_at_589_nm_per_μm": 40, "efficiency_of_an_ideal_solar_cell_0.5_μm_thick_by_direct_absorption_percent": 24.2}, "structure": {"cell": {"a": 18.617, "b": 4.067, "c": 10.879, "beta": 109.92}, "sites": [["Y", "4i", 0.0805, 0, 0.4649], ["Y", "4i", 0.4212, 0, 0.252], ["I", "4i", 0.1438, 0, 0.964], ["I", "4i", 0.294, 0, 0.3678], ["I", "4i", 0.4179, 0, 0.7546]], "relaxed_in": "r²SCAN+rVV10", "starting_structure": "a calculated one from the Alexandria database"}, "ground_state": {"method": "r²SCAN+rVV10", "program": "dft", "energy_above_hull_meV_per_atom": 27, "magnetic_order": "none"}, "notes_on_the_results": {"notes": ["Every transition is moved up by 0.34 eV, which makes the least direct gap 1.16 eV, as in HSE06. The band gap in HSE06 is 0.95 eV, and without phonons nothing is absorbed between the two.", "The transition across r²SCAN+rVV10's least direct gap, at a point near k = (0, 0.44, 0.5), is forbidden or nearly so: its Kane energy 2|p|²/m is under 0.01 eV. No transition at that point up to 3.0 eV higher has a mean Kane energy of 1 eV.", "Some polarisation reaches 1 per μm at 1.18 eV, and at 1.52 eV all of them do, a spread of 0.35 eV. The first polarisation lies at 25° from a and the last along b, 90° apart.", "Up to 8 eV, the mean ε₂, smoothed by 0.1 eV, has peaks of 7.6 at 2.1 eV, 5.6 at 5.0 eV and 6.0 at 7.4 eV.", "Light of 589 nm lies above the direct gap, so the index there is the real part of a complex one, which we haven't tested and which can change fast with the wavelength. The mean index doesn't rise from 656 nm to 486, where it is 2.78 and 1.71, so it has no Abbe number.", "Sunlight (AM1.5G) offers 50.8 mA/cm² above the band gap of 0.95 eV, of which a film 500 nm thick on a mirror, with no reflection at its front, absorbs 39.9 by direct transitions. With only the radiative loss of a perfect absorber with that gap, a film's efficiency would be 24.2%.", "The onsets share the error of HSE06's gap. In our tests on 27 semiconductors to which it gave under 1 eV, HSE06 missed the measured gap by 0.2 eV on average.", "The remaining notes are on the crystal's structure and ground state.", "At its size, the gap in r²SCAN+rVV10 is typically 20 to 40% too narrow, by our tests, and can be under half the real one."]}, "run_times": {"this_property": ["HSE06 single point with band energies (10 atoms, 60 k-points, bands at 7 k-points): 44 s on 32 vCPUs (Intel Xeon).", "r²SCAN+rVV10 single point with independent-particle optics (10 atoms, 96 k-points, 159 bands, k·p interpolation between the k-points): 2.7 min on 4 vCPUs (Intel Xeon).", "r²SCAN+rVV10 single point with independent-particle optics (10 atoms, 96 k-points, 1 k-point for the optics, 38 empty bands): 18 s on 16 vCPUs (Intel Xeon).", "Together these used 39 vCPU-minutes."]}}